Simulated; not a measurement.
{"formula": "InSb", "space_group": "F-43m", "property": "the electronic and static permittivities, Born charges and optical vibrations at Γ", "method": {"name": "a repeat of the dielectric response, starting from the crystal as relaxed in r²SCAN+rVV10", "program": "VASP 6.6.1", "as_run": ["The electronic permittivity wasn't repeated. In r²SCAN+rVV10 the least direct gap is only 0.11 eV, which is under the limit that we set for relying on the response to a field. The ions' part of the permittivity wasn't repeated."], "the_first_calculation_in_general": "Perturbation theory gives the electronic permittivity and, except in most magnets, the Born charges. Where it can't take the ground state's functional, another stands in. Harmonic vibrations give the ions' part. Against measurements, r²SCAN's electronic permittivity was typically 5% off (HSE06's 2%), at worst 31% high or 66% low, and the top frequency 3%. Across 120 crystals, r²SCAN's static permittivity was typically 4% off below 20, and 21% above. Our DFT code gives the electrons' response and force constants. A repeat uses VASP. Our own scripts take slopes where runs give only forces or Berry phases, impose symmetry and sum rules, find the modes, and apply Gonze and Lee's formulas."}, "notes": ["VASP calculated the vibrations at Γ from displacements in r²SCAN+rVV10, for the crystal as our DFT code relaxed it."], "caution": "Some of these results are doubtful; see the notes after them.", "structure": {"cell": {"a": 6.522}, "sites": [["In", "4a", 0, 0, 0], ["Sb", "4c", 0.25, 0.25, 0.25]], "relaxed_in": "r²SCAN+rVV10", "starting_structure": "a measured one from the Crystallography Open Database"}, "values": {"lowest_optical_vibration_at_Γ_in_cm⁻¹": 178, "highest_vibration_at_Γ_without_the_longitudinal_shift_in_cm⁻¹": 178}, "notes_on_the_results": {"notes": ["The electronic permittivity wasn't repeated. In r²SCAN+rVV10 the least direct gap is only 0.11 eV, which is under the limit that we set for relying on the response to a field. The ions' part of the permittivity wasn't repeated.", "The Born charges weren't repeated either, so only the lowest and highest transverse frequencies count as repeated.", "Optical vibrations at Γ in cm⁻¹: 178 (×3). Its kinetic energy is 51% In and 49% Sb. In a polar crystal these are the transverse frequencies."]}, "run_times": {"this_calculation": ["VASP, r²SCAN+rVV10 forces in one displaced cell for Γ phonons, 2 runs (2 atoms, 8×8×8 k-mesh): 52 to 95 s each on 16 vCPUs."]}}